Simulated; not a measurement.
{"formula": "Co2FeSi", "space_group": "Fm-3m", "property": "optical response and colour of a metal", "method": {"name": "r²SCAN", "program": "dft", "known_error": "In our tests on 21 metals, its reflectance near 633 nm missed the measured one by 4 percentage points in the median, but by 19 to 28 in copper, TiN and AuAl₂, and in an earlier test by 38 in VN."}, "notes": ["The spectrum is that of independent particles, without local fields or spin–orbit coupling. The free electrons' damping isn't calculated, but taken as 0.1 eV. The transitions between bands are smeared by 0.1 eV, and their lifetimes, which would smooth peaks and dips, are left out.", "A reflectance is a flat surface's at normal incidence, and the colour is that of its mirror reflection in daylight. They and ε are means over polarisations. The film is free-standing and has that mean ε, and the sunlight is AM1.5G. The sphere is far smaller than the wavelength, and a value for a range is a mean over photon energy. The dip is the lowest clear local minimum from 390 to 750 nm, and its place is only rough.", "These are the figures of the magnetic order that is given, and can change much with that order. The plasma energy and colour can be far off if the moments are false.", "The lowest plasmon is taken as the first energy at which ε₁ rises through zero with an ε₂ under 2, or under 5 if that zero is sharp. The strongest peak of energy loss can lie far higher.", "The remaining notes are on the crystal's structure and ground state.", "r²SCAN can give a metal moments that are too large, or that the real one lacks, and can choose the wrong order."], "values": {"unscreened_plasma_energy_of_free_electrons_eV": 6.31, "lowest_plasmon_eV": 1.31, "interband_onset_eV": null, "width_of_clear_window_above_plasmon_eV": 0.08, "reflectance_percent": {"450 nm": 60, "550 nm": 62, "633 nm": 51, "650 nm": 48}, "permittivity_at_633_nm": {"ε1": 25, "ε2": 19}, "dip_in_reflectance": {"wavelength_nm": 410, "reflectance_percent": 43}, "interband_ε2": {"0.5 eV": 1.5, "0.75 eV": 0.49, "1 eV": 0.33, "1.25 eV": 0.29, "1.5 eV": 2.5, "2 eV": 22, "3 eV": 11, "5 eV": 6.2}, "colour_CIELAB": {"L*": 82, "a*": -9, "b*": 0, "C*": 9}, "sunlight_absorbed_by_an_opaque_piece_percent": 42, "daylight_through_a_10_nm_film_percent": 12, "absorption_of_a_small_sphere_in_water_um2_per_um3": {"400 to 700 nm": 12, "700 to 1350 nm": 9.0}, "mean_interband_ε2_from_800_to_2500_nm": 0.78}, "structure": {"cell": {"a": 5.6}, "sites": [["Co", "8c", 0.25, 0.25, 0.25], ["Fe", "4a", 0, 0, 0], ["Si", "4b", 0.5, 0.5, 0.5]], "relaxed_in": "r²SCAN", "starting_structure": "a calculated one from the Materials Project"}, "ground_state": {"method": "r²SCAN", "program": "dft", "energy_above_hull_meV_per_atom": 0, "magnetic_order": "ferromagnetic"}, "notes_on_the_results": {"notes": ["With the transitions between bands, the lowest plasmon lies at 1.31 eV, where the mean ε₁ rises through zero and ε₂, with the free electrons' part, is 2.2. With such a loss a zero counts only if its width is under a fifth of its energy, and this one's is 0.08 eV, which depends on the assumed damping.", "Up to 8 eV, the mean ε₂ of the transitions between bands has local peaks of 40 at 2.3 eV, 16 at 3.4 eV and 8.9 at 6.6 eV. It is already over 1 at 0.3 eV, the lowest energy that is looked at, so no onset is given. But it falls under 1 higher up. Counting only energies below 5 eV, it stays there longest from 0.60 eV, and that stretch ends at 1.39 eV. It stays under 1 from the plasmon up to 1.39 eV, which is a clear window of 0.08 eV, less than the transitions are smeared by.", "Between 0.5 and 5 eV, a small sphere of it in water absorbs with its most prominent peak at 1.25 eV, where its cross-section for each volume is 58 μm² per μm³ and ε is −3.4 + 2.3i. The sphere's plasmon needs ε₁ near −3.5 and a small ε₂."]}, "run_times": {"this_property": ["r²SCAN single point with independent-particle optics (4 atoms, 17×17×17 k-mesh, 31 empty bands, spin-polarised): 3.0 min on 4 vCPUs (AMD EPYC)."]}}